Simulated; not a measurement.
{"film": "TiAl", "face": "γ-TiAl(110)", "precursor": "Ti(N(CH3)2)4", "co_reactants": ["AlH3(N(CH3)3)"], "about": "A calculated cycle of thermal atomic layer deposition (ALD), in growth on one face of the film itself, so it says nothing of nucleation on another material. Its values are calculated, and use a measurement only where they say so. The precursor and the process may never have been tried, and volatility wasn't calculated. * marks an adsorbed species, (g) a gas and (s) a solid. Formulas show which atoms are joined, and no multiple bonds.", "caveat": "In rev-vdW-DF2's tests of this slab with Cl, CO and an adatom, a finer k-mesh than the energies' moved an energy of adsorption by up to 0.02 eV (1.3%), a wider cell (where the site was the same) by 0.02 eV (1.4%), and more held layers by 0.09 eV (6.0%), where the percentages are of those energies' mean size. The film is taken to be this form of the crystal, though it may grow in another, or be amorphous. The clean slab has no moment in rev-vdW-DF2, but r²SCAN+rVV10 has a magnetic state that is 5 meV an atom lower, which isn't used.", "series": ["Thermal ALD on γ-TiAl(110) with AlH3(N(CH3)3), in which the metal's precursor changes", "Thermal ALD on γ-TiAl(110) from Ti(N(CH3)2)4, in which the co-reactant changes", "Thermal ALD from Ti(N(CH3)2)4 and AlH3(N(CH3)3), in which the film or its face changes"], "conditions": "Ti(N(CH3)2)4 at 10 Pa for 2 s, then AlH3(N(CH3)3) at 100 Pa for 10 s, each followed by 5 s in vacuum.", "method": {"slab": "The slab was cut from the crystal at rev-vdW-DF2's lattice (a = 2.808, c = 4.064 Å), and is 8.4 Å thick, with its lowest 57% of atoms held and Al outermost. Its indices are those of the usual four-atom cell, whose a is √2 times that one. In rev-vdW-DF2 it had the lowest surface energy, by only 1 to 3%, of 8 endings of 5 low-index faces that aren't polar, each in its smallest cell, at chemical potentials midway between those of the film's equilibria with its two neighbouring solids.", "dft": "Plane-wave PAW DFT in our DFT code. Each adsorbed fragment and each step was calculated alone on a slab about 11 to 14 Å wide. Learned potentials proposed poses and paths, and rev-vdW-DF2 gave the structures and the adsorbates' harmonic vibrations. r²SCAN+rVV10, optB88-vdW and RPBE are single points on those. optB88-vdW is close kin to rev-vdW-DF2, so their agreement shows little. RPBE has no dispersion, and can leave a molecule unbound on those structures, which acts as a false barrier to its landing, so its kinetics means little for bulky precursors. r²SCAN+rVV10 would make this slab a magnet, so for states with a moment it ran without spin, and rev-vdW-DF2's change with spin was added. ", "network": "The steps were listed by rule: the loss of each ligand, the scissions of small fragments, chosen transfers of H and of ligands, and the ways to volatile products. A step outside that list may be faster. A metal complex or silane that any of our cycles doses is taken only in the pose in which it lands, even where a step makes it on the face. Some have a form that is lower by 0.2 to about 2 eV, so such a step can be far too slow. A larger ligand breaks down only by the one or two routes that a rough search with the learned potential PET-MAD found easiest, and takes H in one order. That choice matters: for one Ru precursor, adding other cycles' carbon fragments cut the growth 7 to 600 times, and the precursor's own deposition thousands of times. The co-reactant by itself runs on all this cycle's steps, which depend on the precursor's ligands, so its own deposit, and whether growth counts as self-limited, can differ greatly between cycles on one face.", "rates": "Harmonic transition-state theory, on the adsorbates' own modes less a saddle's lowest, with those under 50 cm⁻¹ raised to that, and ideal gases with their full entropy. There's no tunnelling, and equivalent paths count once. Diffusion and a molecule's landing in its adsorbed state are assumed to have no barrier. An atom joins or leaves a solid, with no barrier, as a bare adatom. On a flat face a lone one usually lies well above the solid, so the last ligand may leave more easily at a real step or island. A metal atom can also do so with one of the face's O, as at a kink, and in a further run with one halogen. Either can give etching, which may or may not be real. Where DFT's layers of a compound film's own elements, or of Al or Zn, gather into islands, atoms also pass straight between those and the solids, which can speed etching as well as growth, though a step's values are a lone adatom's. Other atoms first have to leave theirs.", "simulation": "Our own mean-field rate equations, with 15 sites a nm² and nothing fitted to measurements, ran from the clean face for up to 100 cycles. Residues can go on building up for thousands, so even a growth that isn't marked as still changing may later fall, or stop. By-products never return, one with a metal, Si or B but no C or H leaves no faster than its vapour pressure in that functional allows (where it isn't also a reactant, and the calculated solids and 100 Pa of O2 can make it up; RPBE's is often many powers of ten above the others', and can give false etching), and the face keeps its structure. In a cycle, residues stay on top and block the face, and a solid that their chemical potentials favour is only noted. The precursor was also run by itself, on the steps that all its cycles on this face share, and once more with its metal's carbides, nitrides, oxides and phosphides free to grow and one atomic layer of the film within reach. Any carbon of its own can also become graphite, with no barrier, in a third such run, and in no other. In those three its own O, and its N except on a nitride, are crowded as its other fragments are. No other solid has a surface of its own, so the model can miss the growth of an oxide that ends a real window. The cycles ended sooner only where they repeated exactly, or were very slow to integrate. Any others are marked as still changing if their deposit varied by over 5% plus 0.005 atoms a nm² in the last 30, unless they swing. A swing's mean can depend on the time steps. The metal and each calculated compound of the film's two elements can grow, with no barrier to nucleation or to mixing, though a bare metal atom reaches a compound only through its pure solid, and one atomic layer of the earlier film can react in each cycle, or in the whole of a reactant's run by itself. Many windows rest on that depth. Bare foreign adatoms that are under 1e-20 a site name no solid, unless the face also holds islands of them, or bare carbon chains.", "crowding": "A fragment's binding weakens as in DFT's layers of it, or of one with the same two or more atoms other than H, and steeply beyond the densest, which a small cell can make too sharp for a large ligand. Any other, and NH3, is raised by the layer's spreading pressure times its van der Waals footprint, and if it's volatile by at most its binding. Any attraction in DFT's layers is left out, unless single atoms gather into islands. A gas with a calculated vapour pressure counts as volatile above 1e-4 Pa, a sharp switch that can itself start or stop the growth. Only this cycle's own layers lend their curves, so another cycle on this face may crowd the same fragment differently. A molecule that may lie on top of the layer takes almost no room, so one that evaporates slowly can pile up past a layer. A metal complex's saddle is raised as its reactants are, and any other by the mean of its two sides. There are no hydrogen bonds between unlike species, so NH3 and H2O are hindered too much. In 5678 of our rev-vdW-DF2 calculations of a fragment or a saddle in a layer of another, made after this rule was chosen, the mean rise was 0.52 eV, and 0.80 eV by this rule, whose mean error was 0.50 eV (77% of the rises' mean size). 40% of those layers were of O, CO, Cl or F, and 75% on pure metals. A full layer can jam, since a step's products need their whole size in it, which can give a false lack of growth. Growth can be very sensitive to those sizes: making one residue 7% smaller cut one cycle's a hundredfold, and giving fragments that differ only in H their own sizes, in place of one, moved some onsets by over 200 K, in several functionals alike. The model also assumes that H crowds only H, that bare metal atoms crowd only each other, that a co-reactant's own O, N, halogen, Si, B, Al or Zn species crowd only each other (but for O beside a halide or oxide precursor), and that all the rest crowd each other. In DFT's layers those groups do crowd each other. The assumption stands in for a real layer's defects and for reactions on top of it, so the groups' amounts can add up to more than a real face holds. One further run has a single group. Where a layer was calculated in two cells, and its lone fragment binds more strongly in the wider one than in the narrower, that gain is left out, as is any smaller repulsion. Once off its Al, the alane's amine is crowded with the precursor's residues, on its own layer's curve, but is raised by at most its binding."}, "checks_against_measurements": ["This model missed our pass mark against published processes (70% of each outcome right, and temperatures within 50 K, better than guessing their median and 75% in order). So did an earlier version, whose cases guided its changes. It ran at its own doses, on flat faces, and is fitted to no case, but wasn't built blind to any. Growth counted, self-limited or not, at any temperature that the paper tried, unless one foreign solid stayed favoured. The figures are rev-vdW-DF2's. Its new cases are too few for a pass. Of 6 processes that grew the metal, it grew it in 3, but all of those are just old cases with one more dose. In 6 that grew an oxide or a nitride, it grew no metal, but nothing else either. For 7 precursors, its temperatures of decomposition were a mean 219 K from the published ones (42% of the absolute temperature; +162 K with its sign), or 120 K (23%; +40 K) if their carbon can become graphite, against 85 K for guessing their median. Many of the published ones are only upper bounds, and one is disputed. On the old cases, which are no test of the changes, it grew the metal in 19 of the 24 that did (RPBE in 4, and rev-vdW-DF2 in 2 if every adsorbate crowds every other), and wrongly in 3 of the 11 that didn't. It was off by 78 K (16%; +58 K) in 18 lowest reported temperatures of growth, against 47 K for guessing, and by 267 K (50%; +255 K) in 8 of decomposition, or 126 K (24%; +37 K) with graphite, against 86 K. Temperatures outside 50 to 650 °C count as those ends, and without graphite 9 of the 15 precursors didn't decompose below 650 °C. Most of the processes that grew the metal burn the ligands of Ru, Rh or Ir, and none confirms the model's growth from a chloride, or of a silicide or an aluminide.", "Against the tabulated enthalpies of 26 whole reactions of 12 precursors (halides, carbonyls and RuO₄), for each molecule of precursor, the mean absolute error was 1.57 eV (47% of the mean size) in rev-vdW-DF2, 1.59 (47%) in r²SCAN+rVV10, 1.94 (57%) in optB88-vdW and 1.76 (52%) in RPBE. Every one was too far uphill in every method, so the methods' spread doesn't show this error. VASP repeated three of them in all but RPBE, and was a further 0.05 to 0.36 eV uphill (2% to 13% of the error). In rev-vdW-DF2, 93 differences between them of over 0.3 eV (5.1 on average) were 15% off, and 95% had the right sign. So rev-vdW-DF2 missed our pass mark (0.5 eV and 15%). For 3 that burn two precursors' ligands, the mean absolute error was 5.53 eV (8.9% of the mean size) in rev-vdW-DF2, 4.46 (7.1%) in r²SCAN+rVV10, 5.67 (9.1%) in optB88-vdW and 4.88 (7.8%) in RPBE. So rev-vdW-DF2 missed our pass mark (the same).", "Against 15 barriers of small molecules on Ru, Rh, Ir and NiAl, derived from measurements (three are those of functionals that match molecular beams, one of them RPBE), the mean absolute error was 0.41 eV (46% of the mean size) in rev-vdW-DF2, 0.50 (55%) in r²SCAN+rVV10, 0.35 (39%) in optB88-vdW and 0.16 (18%) in RPBE. On average rev-vdW-DF2 put the 7 from the gas 0.56 eV (77%) too low, the 5 splittings on the surface 0.29 eV (31%) too low and the 3 recombinations 0.28 eV (22%) too high. In rev-vdW-DF2, 29 differences between them of over 0.2 eV (0.87 on average) were 58% off, and 86% had the right sign. So rev-vdW-DF2 missed our pass mark (0.2 eV and 25%, with differences under 50% off and 85% right in sign). RPBE met it. Trends between faces are barely tested. No measured case had a halogen, a precursor or a large ligand, or was on Mo or a silicide.", "Against 9 binding energies of H, O and small molecules on Ru, Rh and Ir, derived from measurements, the mean absolute error was 0.33 eV (29% of the mean size) in rev-vdW-DF2, 0.49 (43%) in r²SCAN+rVV10, 0.33 (29%) in optB88-vdW and 0.29 (25%) in RPBE. In rev-vdW-DF2, all of them were too strong. RPBE's error is mostly that of NH₃ and two alkanes, which it binds too weakly or not at all. In rev-vdW-DF2, 7 differences between them of over 0.2 eV (0.61 on average) were 25% off, and 100% had the right sign. So rev-vdW-DF2 missed our pass mark (0.2 eV and 25%, with differences under 50% off and 85% right in sign). Trends between faces are barely tested. No measured case had a halogen, a precursor or a large ligand, or was on Mo or a compound."], "this_network": {"fragments": 60, "steps": {"with a saddle": 94, "with no saddle on their lowest proposed path": 2}, "layers": 15}, "how_steps_are_given": "Each functional's list is the reaction energy and the barrier (electronic, in eV), and log10 of the rate constant per second at 200, 300 and 400 °C. All are for the bare face, and count from reactants that lie apart, so crowding changes them. A rate is the constant times each reactant's coverage, and a landing's is for one site at its dose's pressure. The bonds and the prefactor are rev-vdW-DF2's, and the prefactor goes with the electronic barrier at 300 °C. The lists of fastest steps rank only scissions, chosen transfers and desorption, and not additions or most other reverse steps, which may be faster.", "cycle": {"simulation": "rev-vdW-DF2's at 200 °C", "outcome": "the cycles deposit an excess of the co-reactant's metal, off the film's composition, with solid AlN favoured; the co-reactant by itself, from the clean face, goes on depositing its own metal", "its last cycle's balance for each Ti atom, to two figures, without traces but with side reactions, which an endless supply of gas can make huge": "Ti(N(CH3)2)4(g) + 6700 AlH3(N(CH3)3)(g) → 0.99 Al3Ti(s) + 5300 Al(s) + 4 AlH2(N(CH3)2)(g) + 1400 AlH3(g) + 6700 N(CH3)3(g) + 0.045 HN(CH3)2(g) + 8000 H2(g)", "route": "One closed route along that cycle's net flows, for one unit of Al3Ti. Others run beside it, so its net reaction needn't be the balance.", "net": {"reaction": "Ti(N(CH3)2)4(g) + 7 AlH3(N(CH3)3)(g) → Al3Ti(s) + 4 AlH2(N(CH3)2)(g) + 7 N(CH3)3(g) + 13/2 H2(g)", "electronic energy, and free energy at 200, 300 and 400 °C with each gas at 1 bar, in eV": {"rev-vdW-DF2": [2.21, -4.01, -5.2, -6.39], "r²SCAN+rVV10": [2.77, -3.45, -4.63, -5.82], "optB88-vdW": [3.12, -3.1, -4.28, -5.47], "RPBE": [0.33, -5.89, -7.07, -8.26]}, "agreement": "The functionals agree on the sign at 300 °C, where they differ by up to 2.79 eV, or 53% of its mean size.", "by_other_methods": {"about": "Enthalpy at 298 K, partly from measurement. The gases and the solid's free atoms are in each method, in Gaussians, with rev-vdW-DF2's vibrations. The atoms condense by their elements' measured enthalpies of sublimation (CRC Handbook, 2000), and a compound forms from its elements in rev-vdW-DF2. It has no spin–orbit coupling, whose lowering of a heavy atom would put deposition further downhill. No rate or simulation uses it. Against the tabulated enthalpies of 12 reductions of gaseous halides and oxides by H₂, the mean absolute error was 0.46 eV (20% of the mean size) in ωB97M-V, 0.55 (23%) in ωB97M(2) and 0.35 (15%) in CCSD(T). So ωB97M-V missed our pass mark (0.5 eV and 15%). On the 26 reactions by which the slabs' methods were checked, the mean absolute error was 0.72 eV (21% of the mean size) in ωB97M-V, 0.85 (25%) in ωB97M(2) and 0.32 (9.4%) in CCSD(T). On the 3 that burn ligands, the mean absolute error was 1.68 eV (2.7% of the mean size) in ωB97M-V, 1.68 (2.7%) in ωB97M(2) and 0.32 (2.1%) in CCSD(T) (on the 1 that gave a value). No scored case had Rh or Ir.", "enthalpy_at_25_°C_eV": {"CCSD(T)": 2.59, "ωB97M-V": 1.96, "ωB97M(2)": 2.42}}}, "doses": [{"dose": "Ti(N(CH3)2)4", "sum": "Ti(N(CH3)2)4(g) + 2 AlH* → Ti(CH3NCH2)(N(CH3)2)* + 2 AlH(N(CH3)2)* + H*", "steps": [{"step": "Ti(N(CH3)2)4(g) → Ti(N(CH3)2)4*", "rev-vdW-DF2": [-1.58, 0.0, 3.7, 3.7, 3.7], "r²SCAN+rVV10": [-1.76, 0.0, 3.7, 3.7, 3.7], "optB88-vdW": [-1.74, 0.0, 3.7, 3.7, 3.7], "RPBE": [0.43, 0.43, -11.5, -10.4, -9.6]}, {"step": "Ti(N(CH3)2)4* → Ti(N(CH3)2)3* + N(CH3)2*", "rev-vdW-DF2": [-1.29, 0.07, 11.2, 11.3, 11.4], "r²SCAN+rVV10": [-1.34, 0.1, 10.9, 11.1, 11.2], "optB88-vdW": [-1.21, 0.1, 10.9, 11.0, 11.2], "RPBE": [-1.14, 0.29, 8.9, 9.4, 9.8], "bonds_at_the_saddle": "Ti–N 2.98 Å", "log10_prefactor": 11.9}, {"step": "Ti(N(CH3)2)3* → Ti(N(CH3)2)2* + N(CH3)2*", "rev-vdW-DF2": [0.0, 1.02, 2.4, 4.2, 5.5], "r²SCAN+rVV10": [0.09, 1.14, 1.1, 3.1, 4.6], "optB88-vdW": [0.04, 1.03, 2.3, 4.1, 5.4], "RPBE": [-0.04, 1.06, 2.0, 3.9, 5.2], "bonds_at_the_saddle": "Ti–N 3.17 Å", "log10_prefactor": 13.1}, {"step": "Ti(N(CH3)2)2* → Ti(CH3NCH2)(N(CH3)2)* + H*", "rev-vdW-DF2": [-0.28, 0.52, 8.4, 9.1, 9.7], "r²SCAN+rVV10": [-0.32, 0.56, 7.9, 8.8, 9.4], "optB88-vdW": [-0.26, 0.55, 8.1, 8.9, 9.5], "RPBE": [-0.14, 0.59, 7.6, 8.5, 9.2], "bonds_at_the_saddle": "C–H 1.59 Å", "log10_prefactor": 13.7}, {"step": "AlH* + N(CH3)2* → AlH(N(CH3)2)*", "times": "2", "rev-vdW-DF2": [-0.22, 0.52, 7.7, 8.6, 9.3], "r²SCAN+rVV10": [-0.26, 0.57, 7.2, 8.2, 8.9], "optB88-vdW": [-0.23, 0.51, 7.8, 8.8, 9.4], "RPBE": [-0.28, 0.42, 8.8, 9.6, 10.1], "bonds_at_the_saddle": "Al–N 3.31 Å", "log10_prefactor": 13.2}]}, {"dose": "AlH3(N(CH3)3)", "sum": "7 AlH3(N(CH3)3)(g) + Ti(CH3NCH2)(N(CH3)2)* + 2 AlH(N(CH3)2)* + H* → Al3Ti(s) + 4 AlH2(N(CH3)2)(g) + 2 AlH* + 7 N(CH3)3(g) + 13/2 H2(g)", "steps": [{"step": "AlH3(N(CH3)3)(g) → AlH3(N(CH3)3)*", "times": "7", "rev-vdW-DF2": [-1.9, 0.0, 4.9, 4.9, 4.9], "r²SCAN+rVV10": [-2.16, 0.0, 4.9, 4.9, 4.9], "optB88-vdW": [-1.82, 0.0, 4.9, 4.9, 4.9], "RPBE": [-1.03, 0.0, 4.9, 4.9, 4.9]}, {"step": "AlH3(N(CH3)3)* → AlH2(N(CH3)3)* + H*", "times": "7", "rev-vdW-DF2": [-0.25, 0.22, 11.3, 11.6, 11.8], "r²SCAN+rVV10": [-0.3, 0.23, 11.2, 11.5, 11.8], "optB88-vdW": [-0.24, 0.28, 10.7, 11.1, 11.4], "RPBE": [-0.29, 0.3, 10.4, 10.9, 11.3], "bonds_at_the_saddle": "Al–H 2.28 Å", "log10_prefactor": 13.5}, {"step": "AlH2(N(CH3)3)* → AlH(N(CH3)3)* + H*", "times": "7", "rev-vdW-DF2": [-0.25, 0.16, 11.4, 11.7, 11.9], "r²SCAN+rVV10": [-0.27, 0.18, 11.1, 11.5, 11.7], "optB88-vdW": [-0.2, 0.21, 10.8, 11.2, 11.5], "RPBE": [-0.17, 0.26, 10.3, 10.8, 11.1], "bonds_at_the_saddle": "Al–H 2.36 Å", "log10_prefactor": 13.1}, {"step": "AlH(N(CH3)3)* → AlH* + N(CH3)3*", "times": "7", "rev-vdW-DF2": [-0.25, 0.37, 9.7, 10.4, 10.9], "r²SCAN+rVV10": [-0.2, 0.49, 8.4, 9.3, 10.0], "optB88-vdW": [-0.27, 0.34, 10.0, 10.6, 11.1], "RPBE": [-0.21, 0.27, 10.8, 11.3, 11.6], "bonds_at_the_saddle": "Al–N 2.86 Å", "log10_prefactor": 13.6}, {"step": "N(CH3)3* → N(CH3)3(g)", "times": "7", "rev-vdW-DF2": [1.06, 1.06, 6.4, 8.1, 9.3], "r²SCAN+rVV10": [1.15, 1.15, 5.4, 7.3, 8.6], "optB88-vdW": [1.12, 1.12, 5.8, 7.6, 8.9], "RPBE": [0.32, 0.32, 13.0, 13.1, 13.1], "log10_prefactor": 17.4}, {"step": "AlH* → Al* + H*", "times": "3", "rev-vdW-DF2": [0.15, 0.98, 2.7, 4.5, 5.7], "r²SCAN+rVV10": [0.21, 1.08, 1.7, 3.6, 5.0], "optB88-vdW": [0.19, 1.01, 2.4, 4.2, 5.5], "RPBE": [0.26, 1.05, 2.0, 3.9, 5.2], "bonds_at_the_saddle": "Al–H 1.88 Å", "log10_prefactor": 13.1}, {"step": "Ti(CH3NCH2)(N(CH3)2)* + H* → Ti(N(CH3)2)2*", "rev-vdW-DF2": [0.28, 0.8, 4.6, 6.2, 7.3], "r²SCAN+rVV10": [0.32, 0.88, 3.8, 5.5, 6.7], "optB88-vdW": [0.26, 0.81, 4.6, 6.2, 7.3], "RPBE": [0.14, 0.73, 5.5, 6.9, 7.8], "bonds_at_the_saddle": "C–H 1.59 Å", "log10_prefactor": 13.3}, {"step": "Ti(N(CH3)2)2* → Ti(N(CH3)2)* + N(CH3)2*", "rev-vdW-DF2": [0.72, 1.15, 0.6, 2.7, 4.1], "r²SCAN+rVV10": [0.85, 1.25, -0.5, 1.8, 3.4], "optB88-vdW": [0.72, 1.17, 0.4, 2.5, 4.0], "RPBE": [0.71, 1.18, 0.3, 2.5, 4.0], "bonds_at_the_saddle": "Ti–N 2.94 Å", "log10_prefactor": 12.8}, {"step": "Ti(N(CH3)2)* → Ti* + N(CH3)2*", "rev-vdW-DF2": [0.59, 1.03, 2.0, 3.8, 5.1], "r²SCAN+rVV10": [0.71, 1.15, 0.7, 2.8, 4.3], "optB88-vdW": [0.56, 1.03, 2.0, 3.9, 5.2], "RPBE": [0.62, 1.02, 2.1, 3.9, 5.2], "bonds_at_the_saddle": "Ti–N 2.98 Å", "log10_prefactor": 12.9}, {"step": "AlH* + N(CH3)2* → AlH(N(CH3)2)*", "times": "2", "values": "as above"}, {"step": "AlH(N(CH3)2)* + H* → AlH2(N(CH3)2)*", "times": "4", "rev-vdW-DF2": [0.46, 0.58, 6.3, 7.4, 8.2], "r²SCAN+rVV10": [0.49, 0.62, 5.9, 7.1, 7.9], "optB88-vdW": [0.4, 0.57, 6.4, 7.5, 8.2], "RPBE": [0.36, 0.63, 5.8, 7.0, 7.8], "bonds_at_the_saddle": "Al–H 1.92 Å", "log10_prefactor": 12.5}, {"step": "AlH2(N(CH3)2)* → AlH2(N(CH3)2)(g)", "times": "4", "rev-vdW-DF2": [2.27, 2.27, -5.3, -1.3, 1.5], "r²SCAN+rVV10": [2.55, 2.55, -8.3, -3.7, -0.6], "optB88-vdW": [2.25, 2.25, -5.2, -1.1, 1.6], "RPBE": [1.49, 1.49, 3.0, 5.6, 7.4], "log10_prefactor": 18.7}, {"step": "2 H* → H2*", "times": "13/2", "rev-vdW-DF2": [1.09, 1.64, -3.6, -0.4, 1.8], "r²SCAN+rVV10": [1.23, 1.78, -5.1, -1.7, 0.7], "optB88-vdW": [1.04, 1.61, -3.3, -0.1, 2.0], "RPBE": [0.81, 1.47, -1.8, 1.0, 3.1], "bonds_at_the_saddle": "H–H 0.78 Å", "log10_prefactor": 14.0}, {"step": "H2* → H2(g)", "times": "13/2", "rev-vdW-DF2": [0.05, 0.05, 11.7, 11.6, 11.5], "r²SCAN+rVV10": [0.04, 0.04, 11.8, 11.7, 11.6], "optB88-vdW": [0.06, 0.06, 11.6, 11.5, 11.5], "RPBE": [0.0, 0.0, 12.2, 12.0, 11.9], "log10_prefactor": 12.0}, {"step": "Ti* → Ti(s)", "reaction_energy_eV": {"rev-vdW-DF2": -0.58, "r²SCAN+rVV10": -0.61, "optB88-vdW": -0.57, "RPBE": -0.46}}, {"step": "1/3 Ti(s) + Al* → 1/3 Al3Ti(s)", "times": "3", "reaction_energy_eV": {"rev-vdW-DF2": -0.77, "r²SCAN+rVV10": -0.89, "optB88-vdW": -0.74, "RPBE": -0.82}}]}]}, "competing_reactions": {"fastest_steps_of_each_reactant_and_ligand": {"Ti(N(CH3)2)4*": [{"step": "Ti(N(CH3)2)4* → Ti(N(CH3)2)3* + N(CH3)2*", "values": "as above"}, {"step": "Ti(N(CH3)2)4* → Ti(N(CH3)2)4(g)", "rev-vdW-DF2": [1.58, 1.58, 6.8, 9.5, 11.3], "r²SCAN+rVV10": [1.76, 1.76, 4.9, 7.9, 10.0], "optB88-vdW": [1.74, 1.74, 5.1, 8.1, 10.2], "RPBE": [-0.43, 0.0, 13.0, 13.1, 13.1], "log10_prefactor": 23.4}, {"step": "Ti(N(CH3)2)4* → Ti(CH3NCH2)(N(CH3)2)3* + H*", "note": "Its top is the highest of several saddles.", "rev-vdW-DF2": [-0.38, 1.19, 2.2, 4.1, 5.5], "r²SCAN+rVV10": [-0.46, 1.25, 1.5, 3.6, 5.0], "optB88-vdW": [-0.25, 1.28, 1.3, 3.3, 4.8], "RPBE": [0.42, 1.49, -1.0, 1.4, 3.2], "bonds_at_the_saddle": "C–H 1.57 Å", "log10_prefactor": 14.6}], "AlH3(N(CH3)3)*": [{"step": "AlH3(N(CH3)3)* → AlH2(N(CH3)3)* + H*", "values": "as above"}, {"step": "AlH3(N(CH3)3)* → AlH3* + N(CH3)3*", "rev-vdW-DF2": [0.22, 1.01, 2.7, 4.5, 5.8], "r²SCAN+rVV10": [0.3, 1.14, 1.4, 3.4, 4.8], "optB88-vdW": [0.22, 0.97, 3.2, 4.9, 6.1], "RPBE": [0.23, 0.82, 4.8, 6.3, 7.2], "bonds_at_the_saddle": "Al–N 3.24 Å", "log10_prefactor": 13.4}, {"step": "AlH3(N(CH3)3)* → AlH3(N(CH3)3)(g)", "rev-vdW-DF2": [1.9, 1.9, -1.9, 1.5, 3.9], "r²SCAN+rVV10": [2.16, 2.16, -4.6, -0.8, 1.9], "optB88-vdW": [1.82, 1.82, -1.0, 2.2, 4.5], "RPBE": [1.03, 1.03, 7.4, 9.2, 10.4], "log10_prefactor": 18.2}], "N(CH3)2*": [{"step": "N(CH3)2* → CH3NCH2* + H*", "rev-vdW-DF2": [0.08, 1.21, 1.8, 3.8, 5.2], "r²SCAN+rVV10": [0.04, 1.27, 1.1, 3.2, 4.7], "optB88-vdW": [0.16, 1.28, 1.1, 3.2, 4.6], "RPBE": [0.51, 1.42, -0.4, 1.9, 3.6], "bonds_at_the_saddle": "C–H 1.54 Å", "log10_prefactor": 14.4}, {"step": "N(CH3)2* → CH3N* + CH3*", "rev-vdW-DF2": [-0.42, 1.88, -5.5, -2.1, 0.2], "r²SCAN+rVV10": [-0.47, 1.97, -6.5, -3.0, -0.5], "optB88-vdW": [-0.47, 1.84, -5.1, -1.8, 0.5], "RPBE": [-0.35, 1.95, -6.3, -2.8, -0.4], "bonds_at_the_saddle": "C–N 2.12 Å", "log10_prefactor": 14.4}], "N(CH3)3*": [{"step": "N(CH3)3* → N(CH3)3(g)", "values": "as above"}, {"step": "N(CH3)3* → CH3N(CH2)CH3* + H*", "rev-vdW-DF2": [0.03, 1.58, -2.2, 0.4, 2.3], "r²SCAN+rVV10": [0.04, 1.67, -3.2, -0.5, 1.5], "optB88-vdW": [0.02, 1.64, -2.9, -0.2, 1.7], "RPBE": [0.24, 1.82, -4.8, -1.7, 0.4], "bonds_at_the_saddle": "C–H 1.55 Å", "log10_prefactor": 14.2}]}, "the_precursor_alone": {"about": "One dose and purge of the precursor on the clean face at 400 °C, in rev-vdW-DF2's simulation.", "gases_given_off_less_taken_up_per_nm2": {"H2(g)": 7.2, "Ti(N(CH3)2)4(g)": -0.61, "CH3NCH2(g)": 0.034, "HN(CH3)2(g)": 0.013}, "left_on_each_nm2": {"C*": 4.7, "N*": 2.4, "Ti*": 0.18}, "one_of_its_routes": "1/2 TiAl(s) + Ti(N(CH3)2)4(g) → 1/2 Ti3Al(s) + 12 H2(g) + 8 C* + 4 N*", "steps": [{"step": "Ti(N(CH3)2)4(g) → Ti(N(CH3)2)4*", "values": "as above"}, {"step": "Ti(N(CH3)2)4* → Ti(N(CH3)2)3* + N(CH3)2*", "values": "as above"}, {"step": "Ti(N(CH3)2)3* → Ti(N(CH3)2)2* + N(CH3)2*", "values": "as above"}, {"step": "Ti(N(CH3)2)2* → Ti(N(CH3)2)* + N(CH3)2*", "values": "as above"}, {"step": "Ti(N(CH3)2)* → Ti* + N(CH3)2*", "values": "as above"}, {"step": "N(CH3)2* → CH3NCH2* + H*", "times": "4", "values": "as above"}, {"step": "CH3NCH2* → CH3NCH* + H*", "times": "4", "rev-vdW-DF2": [-0.46, 0.38, 10.7, 11.2, 11.5], "r²SCAN+rVV10": [-0.45, 0.41, 10.3, 10.8, 11.2], "optB88-vdW": [-0.46, 0.39, 10.6, 11.1, 11.4], "RPBE": [-0.34, 0.42, 10.2, 10.7, 11.2], "bonds_at_the_saddle": "C–H 1.67 Å", "log10_prefactor": 14.5}, {"step": "CH3NCH* → CH3NC* + H*", "times": "4", "rev-vdW-DF2": [-0.4, 0.25, 11.7, 12.0, 12.2], "r²SCAN+rVV10": [-0.46, 0.25, 11.7, 12.0, 12.2], "optB88-vdW": [-0.41, 0.26, 11.5, 11.9, 12.1], "RPBE": [-0.39, 0.25, 11.7, 12.0, 12.2], "bonds_at_the_saddle": "C–H 1.59 Å", "log10_prefactor": 14.2}, {"step": "CH3NC* → CH3N* + C*", "times": "4", "rev-vdW-DF2": [-0.69, 0.81, 4.7, 6.2, 7.2], "r²SCAN+rVV10": [-0.83, 0.82, 4.6, 6.1, 7.1], "optB88-vdW": [-0.76, 0.74, 5.5, 6.8, 7.7], "RPBE": [-0.5, 0.9, 3.8, 5.4, 6.5], "bonds_at_the_saddle": "C–N 1.98 Å", "log10_prefactor": 13.3}, {"step": "CH3N* → CH2N* + H*", "times": "4", "rev-vdW-DF2": [-0.18, 0.97, 2.7, 4.3, 5.5], "r²SCAN+rVV10": [-0.17, 1.04, 2.0, 3.7, 4.9], "optB88-vdW": [-0.2, 0.97, 2.7, 4.3, 5.5], "RPBE": [-0.07, 1.03, 2.1, 3.8, 5.0], "bonds_at_the_saddle": "C–H 1.57 Å", "log10_prefactor": 12.8}, {"step": "CH2N* → HCN* + H*", "times": "4", "rev-vdW-DF2": [-0.19, 0.61, 7.8, 8.7, 9.3], "r²SCAN+rVV10": [-0.18, 0.65, 7.3, 8.3, 9.0], "optB88-vdW": [-0.16, 0.66, 7.2, 8.2, 9.0], "RPBE": [-0.01, 0.76, 6.1, 7.3, 8.2], "bonds_at_the_saddle": "C–H 1.53 Å", "log10_prefactor": 14.0}, {"step": "HCN* → CH* + N*", "times": "4", "rev-vdW-DF2": [-1.24, 0.6, 7.4, 8.4, 9.2], "r²SCAN+rVV10": [-1.45, 0.62, 7.1, 8.2, 9.0], "optB88-vdW": [-1.29, 0.57, 7.6, 8.6, 9.3], "RPBE": [-1.13, 0.61, 7.2, 8.3, 9.1], "bonds_at_the_saddle": "C–N 1.85 Å", "log10_prefactor": 13.7}, {"step": "CH* → C* + H*", "times": "4", "rev-vdW-DF2": [-0.02, 1.17, 1.8, 3.8, 5.1], "r²SCAN+rVV10": [-0.05, 1.23, 1.2, 3.2, 4.7], "optB88-vdW": [-0.04, 1.19, 1.6, 3.6, 5.0], "RPBE": [0.1, 1.26, 0.8, 3.0, 4.5], "bonds_at_the_saddle": "C–H 1.67 Å", "log10_prefactor": 14.0}, {"step": "2 H* → H2*", "times": "12", "values": "as above"}, {"step": "H2* → H2(g)", "times": "12", "values": "as above"}, {"step": "Ti* → Ti(s)", "values": "as above"}, {"step": "3/2 TiAl(s) → 1/2 Ti3Al(s) + Al*", "times": "1/3", "reaction_energy_eV": {"rev-vdW-DF2": 0.91, "r²SCAN+rVV10": 1.05, "optB88-vdW": 0.88, "RPBE": 0.95}}, {"step": "3 Ti(s) + Al* → Ti3Al(s)", "times": "1/3", "reaction_energy_eV": {"rev-vdW-DF2": -1.37, "r²SCAN+rVV10": -1.55, "optB88-vdW": -1.34, "RPBE": -1.4}}]}, "by_thermodynamics": {"about": "Each reactant's most favourable overall reaction by itself or with the film, whatever its rate, among the calculated solids and this network's gases, by rev-vdW-DF2's free energy at 300 °C.", "Ti(N(CH3)2)4": {"reaction": "54 TiAl(s) + Ti(N(CH3)2)4(g) → 27 TiAl2(s) + 4 Ti2N(s) + 12 TiH2(s) + 8 TiC(s)", "electronic energy, and free energy at 200, 300 and 400 °C with each gas at 1 bar, in eV": {"rev-vdW-DF2": [-36.38, -34.68, -33.91, -33.19], "r²SCAN+rVV10": [-38.4, -36.69, -35.93, -35.21], "optB88-vdW": [-36.47, -34.77, -34.0, -33.28], "RPBE": [-26.66, -24.95, -24.19, -23.47]}, "agreement": "The functionals agree on the sign at 300 °C, where they differ by up to 11.74 eV, or 37% of its mean size."}, "AlH3(N(CH3)3)": {"reaction": "23 TiAl(s) + AlH3(N(CH3)3)(g) → 12 TiAl2(s) + Ti2N(s) + 6 TiH2(s) + 3 TiC(s)", "electronic energy, and free energy at 200, 300 and 400 °C with each gas at 1 bar, in eV": {"rev-vdW-DF2": [-14.9, -13.68, -13.28, -12.91], "r²SCAN+rVV10": [-15.83, -14.61, -14.22, -13.84], "optB88-vdW": [-14.8, -13.59, -13.19, -12.82], "RPBE": [-11.06, -9.85, -9.45, -9.08]}, "agreement": "The functionals agree on the sign at 300 °C, where they differ by up to 4.77 eV, or 38% of its mean size."}}, "decomposition_in_the_gas": {"method": "Single points in Gaussian bases in our DFT code, on PBE0-D3(BJ) structures, for the single steps that a search with the learned potential OrbMol-v2 found likeliest. Saddles have transition-state theory's rates, and bonds that break without one a ceiling, from rejoining at every collision. The rates are for 10 Pa of the vapour in 100 Pa of N2, and are forward ones alone, so less is lost where the products rejoin. Surfaces, chains and routes of several steps aren't counted, and can be far faster. Against 5 measured rates of silanes' and aluminium alkyls' eliminations at high pressure, the rates were off by a mean factor of 18.1 in ωB97M-V, 19.8 in PBE0-D3(BJ) and 86.0 in r²SCAN-D4. As free-energy barriers, in ωB97M-V, 8 differences between them of over 0.2 eV (0.68 on average) were 29% off, and 100% had the right sign. So ωB97M-V missed our pass mark (tenfold, with differences under 50% off and 85% right in sign). No transition metal's rate was checked, nor the slowing at low pressure. These rates aren't in the simulation.", "Ti(N(CH3)2)4": {"fastest_at_400_°C": "Ti(N(CH3)2)4 → Ti(CH3NCH2)(N(CH3)2)2 + HN(CH3)2", "log10 of the calculated channels' forward rate per second at 200, 300 and 400 °C": {"ωB97M-V": [-4.0, -1.0, 1.2], "PBE0-D3(BJ)": [-3.4, 0.4, 2.3], "r²SCAN-D4": [-4.3, -0.2, 2.1], "ωB97M(2)": [-3.9, -0.7, 1.4], "CCSD(T)": [-4.5, -0.7, 1.4]}}, "AlH3(N(CH3)3)": {"fastest_at_400_°C": "AlH3(N(CH3)3) → AlH3 + N(CH3)3", "log10 of a ceiling on the calculated channels' forward rate per second at 200, 300 and 400 °C": {"ωB97M-V": [2.3, 4.2, 5.3], "PBE0-D3(BJ)": [2.3, 4.2, 5.3], "r²SCAN-D4": [2.0, 4.1, 5.2], "ωB97M(2)": [2.2, 4.2, 5.3], "CCSD(T)": [2.1, 4.1, 5.3]}}}}, "simulated_growth": {"about": "Simulated every 25 °C. Growth is the metal's atoms a nm² in the last cycle, and counts from 0.15. It's unlimited, as in chemical vapour deposition, if it's over 30 or if a dose of the precursor by itself still deposits over a quarter as much after 200 to 1,900 s of it, on the shared steps, which lack any traps or routes that this cycle's add. That deposit may then still be changing, by tenfold or more. What one reactant deposits otherwise is named at about that share, and etching is a net loss of the metal. Such rates assume an endless supply of gas. Self-limited growth needn't be saturated, since the cycle may clear the residues that stop a reactant by itself. A window is where growth is self-limited, the metal's share of the deposit is within 9 at.% of the film's, the precursor doesn't go on depositing with its residues, and no foreign solid is named. One is named only if it's favoured at the end of every dose (in unlimited growth, of the precursor's), among the elements and the incomplete set of compounds, nearly all binary, that were calculated. The face also has to hold over one atom a nm² of each of its foreign elements, even if only in whole ligands, so a solid may be favoured within a window too. Of several, the one that gains most for each of its atoms is named, though another may be more stable. Where the cycles swing, and no solid passes that test in all of them, one that passes it in over half of them is named. All four functionals put every checked deposition from a halide, a carbonyl or RuO4 too far uphill, by about half of its enthalpy's mean size, so a lack of growth, or etching, may be false even where they agree.", "doubt": "The precursor's carbon has no sink in the model's main runs, so any that stays shuts the face, and limits the growth by assumption. A lack of deposition by the precursor alone, or a window's upper end, is therefore no sign that it's stable. In the other limit, if its carbon can also become graphite with no barrier, which may be too easy, the precursor alone still stops up to 650 °C in rev-vdW-DF2. Other residues, or fragments that don't reach bare C, can still shut the face, so that is no sign of stability either. No calculated solid limits how fast AlH3 can leave, so that volatility is assumed. Near or below the simulated amounts of C*, CN* and N*, DFT's layers rebuild the face or react, so their saturation is unsure, and a real face may go on reacting.", "rev-vdW-DF2": {"outcomes": {"50 °C": "no growth of TiAl, with solid TiN favoured", "75 to 175 °C": "the cycles deposit an excess of the co-reactant's metal, with solid AlN favoured; the co-reactant by itself, from the clean face, goes on depositing its own metal", "200 °C": "the cycles deposit an excess of the co-reactant's metal, off the film's composition, with solid AlN favoured; the co-reactant by itself, from the clean face, goes on depositing its own metal", "225 to 500 °C": "no growth of TiAl, with solid AlN favoured; the co-reactant by itself, from the clean face, goes on depositing its own metal", "525 to 575 °C": "the cycles deposit an excess of the co-reactant's metal, with solid AlN favoured; the co-reactant by itself, from the clean face, goes on depositing its own metal", "600 to 650 °C": "the cycles deposit an excess of the co-reactant's metal, off the film's composition, with solid AlN favoured; the co-reactant by itself, from the clean face, goes on depositing its own metal"}, "°C": [100, 150, 200, 250, 300, 350, 400], "Ti in a cycle": [0, 0.017, 0.43, 0, 0, 0, 0], "Al in a cycle": [8.8, 190, 2300, 0, 0, 0, 0], "Ti from the precursor alone, with no sink for its carbon": [-0.0056, 0, 0, 0, 0.016, 0, 0], "Ti from the precursor alone, if its residues can form solids, and its carbon graphite, with no barrier": [0, 0, 0, 0, 0.028, 0.011, 0.013], "atoms from AlH3(N(CH3)3) alone, in one dose after a long exposure of the clean face": [7.8, 200, 2400, 21000, 130000, 550000, 1800000], "still_changing_in_the_last_cycle": "50 and 500 °C", "earlier_cycles_that_did_grow_where_the_last_doesn't,_if_ten_or_more": {"225 °C": 37, "250 °C": 11}, "where_the_layer_swings_from_cycle_to_cycle_so_that_the_last_ones'_mean_is_given": "525 to 600 °C", "C left in broken ligands by its first dose": [3.6, 4.8, 5.0, 5.5, 5.7, 5.4, 4.8], "at_50_°C_where_the_cycles_give_no_growth": {"left_on_each_nm2": {"H*": 18, "AlH3*": 4.8, "Al*": 3.6, "Ti(N(CH3)2)2*": 2.2}, "most_limiting_step": "Ti(N(CH3)2)* → Ti* + N(CH3)2*, in the dose and purge of Ti(N(CH3)2)4. Its barrier on the bare face is 1.03 eV. Made ten times faster both ways, it raises the growth a few cycles later from 6.6e-08 to 6.5e-07, the most of 17 tried that pile up no residue. Over the last 20 of 200 more cycles the mean growth is 1.3e-05 with that haste, and 5.8e-06 without. It makes a bare adatom, which real growth may not need."}}, "r²SCAN+rVV10": {"outcomes": {"50 °C": "no growth of TiAl, with solid TiC favoured", "75 °C": "no growth of TiAl, with solid TiN favoured", "100 °C": "no growth of TiAl, with solid AlN favoured; the co-reactant by itself, from the clean face, goes on depositing its own metal", "125 to 225 °C": "the cycles deposit an excess of the co-reactant's metal, with solid AlN favoured; the co-reactant by itself, from the clean face, goes on depositing its own metal", "250 to 275 °C": "the cycles deposit an excess of the co-reactant's metal, off the film's composition, with solid AlN favoured; the co-reactant by itself, from the clean face, goes on depositing its own metal", "300 to 550 °C": "no growth of TiAl, with solid AlN favoured; the co-reactant by itself, from the clean face, goes on depositing its own metal", "575 °C": "the cycles deposit an excess of the co-reactant's metal, with solid AlN favoured; a dose converts or removes nearly all of the main solid within reach, so the amounts may depend on that assumed depth; the co-reactant by itself, from the clean face, goes on depositing its own metal", "600 to 650 °C": "the cycles deposit an excess of the co-reactant's metal, off the film's composition, with solid AlN favoured; the co-reactant by itself, from the clean face, goes on depositing its own metal"}, "°C": [100, 150, 200, 250, 300, 350, 400], "Ti in a cycle": [0, 0, 0.018, 0, 0, 0], "Al in a cycle": [0.68, 32, 520, 4400, 0, 0, 0], "Ti from the precursor alone, with no sink for its carbon": [-0.011, 0, 0, 0, 0, 0.006, 0], "Ti from the precursor alone, if its residues can form solids, and its carbon graphite, with no barrier": [-0.013, 0, 0, 0, 0, 0.014, 0.019], "atoms from AlH3(N(CH3)3) alone, in one dose after a long exposure of the clean face": [0.56, 32, 550, 4500, 31000, 150000, 570000], "still_changing_in_the_last_cycle": "550 °C", "earlier_cycles_that_did_grow_where_the_last_doesn't,_if_ten_or_more": {"300 °C": 10}, "where_the_layer_swings_from_cycle_to_cycle_so_that_the_last_ones'_mean_is_given": "575 to 650 °C", "C left in broken ligands by its first dose": [4.6, 4.8, 5.0, 5.4, 5.8, 5.8], "at_100_°C_where_the_cycles_give_no_growth": {"left_on_each_nm2": {"H*": 18, "Al*": 18, "AlH3*": 3.1, "AlH*": 2.5}, "most_limiting_step": "Ti(N(CH3)2)* → Ti* + N(CH3)2*, in the dose and purge of AlH3(N(CH3)3). Its barrier on the bare face is 1.15 eV. Made ten times faster both ways, it raises the growth a few cycles later from 1.3e-05 to 3.7e-05, the most of 18 tried that pile up no residue. Over the last 20 of 200 more cycles the mean growth is 3.3e-05 with that haste, and 1.3e-05 without. It makes a bare adatom, which real growth may not need."}}, "optB88-vdW": {"outcomes": {"50 °C": "no growth of TiAl, with solid TiN favoured", "75 °C": "no growth of TiAl, with solid AlN favoured; the co-reactant by itself, from the clean face, goes on depositing its own metal", "100 to 175 °C": "the cycles deposit an excess of the co-reactant's metal, with solid AlN favoured; the co-reactant by itself, from the clean face, goes on depositing its own metal", "200 to 225 °C": "the cycles deposit an excess of the co-reactant's metal, off the film's composition, with solid AlN favoured; the co-reactant by itself, from the clean face, goes on depositing its own metal", "250 to 500 °C": "no growth of TiAl, with solid AlN favoured; the co-reactant by itself, from the clean face, goes on depositing its own metal", "525 to 575 °C": "the cycles deposit an excess of the co-reactant's metal, with solid AlN favoured; the co-reactant by itself, from the clean face, goes on depositing its own metal", "600 to 650 °C": "the cycles deposit an excess of the co-reactant's metal, off the film's composition, with solid AlN favoured; the co-reactant by itself, from the clean face, goes on depositing its own metal"}, "°C": [100, 150, 200, 250, 300, 350, 400], "Ti in a cycle": [0, 0.028, 0.58, 0.0062, 0, 0, 0], "Al in a cycle": [2.9, 62, 910, 0, 0, 0, 0], "Ti from the precursor alone, with no sink for its carbon": [0, 0, 0, 0, 0.02, 0, 0], "Ti from the precursor alone, if its residues can form solids, and its carbon graphite, with no barrier": [-0.0055, 0, 0, 0, 0.029, 0, 0.013], "atoms from AlH3(N(CH3)3) alone, in one dose after a long exposure of the clean face": [2.6, 62, 920, 9000, 60000, 290000, 960000], "still_changing_in_the_last_cycle": "50 and 525 °C", "earlier_cycles_that_did_grow_where_the_last_doesn't,_if_ten_or_more": {"250 °C": 37, "275 °C": 17, "300 °C": 14}, "where_the_layer_swings_from_cycle_to_cycle_so_that_the_last_ones'_mean_is_given": "550 to 625 °C", "C left in broken ligands by its first dose": [2.9, 4.6, 4.7, 4.9, 5.4, 7.2, 7.4], "at_75_°C_where_the_cycles_give_no_growth": {"left_on_each_nm2": {"Al*": 18, "H*": 18, "AlH*": 5.0, "Ti(N(CH3)2)2*": 2.1}, "most_limiting_step": "Ti(N(CH3)2)* → Ti* + N(CH3)2*, in the dose and purge of AlH3(N(CH3)3). Its barrier on the bare face is 1.03 eV. Made ten times faster both ways, it raises the growth a few cycles later from 0.00026 to 0.00061, the most of 18 tried that pile up no residue. Over the last 20 of 200 more cycles the mean growth is 0.00061 with that haste, and 0.00026 without. It makes a bare adatom, which real growth may not need."}}, "RPBE": {"outcomes": {"50 °C": "no growth of TiAl, with solid TiH2 favoured", "75 °C": "no growth of TiAl", "100 to 650 °C": "the cycles deposit an excess of the co-reactant's metal; the co-reactant by itself, from the clean face, goes on depositing its own metal"}, "°C": [100, 150, 200, 250, 300, 350, 400], "Ti in a cycle": [0, 0, 0, 0, 0, 0, 0], "Al in a cycle": [1.3, 37, 410, 3100, 15000, 52000, 140000], "Ti from the precursor alone, with no sink for its carbon": [0, 0, 0, 0, 0, 0, 0], "Ti from the precursor alone, if its residues can form solids, and its carbon graphite, with no barrier": [0, 0, 0, 0, 0, 0, 0], "atoms from AlH3(N(CH3)3) alone, in one dose after a long exposure of the clean face": [1.1, 37, 410, 3100, 15000, 52000, 140000], "C left in broken ligands by its first dose": [0, 0, 0, 0, 0, 0, 0], "at_75_°C_where_the_cycles_give_no_growth": {"left_on_each_nm2": {"Al*": 18, "H*": 11, "AlH*": 6.3}}}, "rev-vdW-DF2, if every adsorbate crowds every other": {"50 °C": "no growth of TiAl, with solid TiH2 favoured", "75 °C": "no growth of TiAl, with solid TiC favoured; the co-reactant by itself, from the clean face, goes on depositing its own metal", "100 °C": "the cycles deposit an excess of the co-reactant's metal, with solid AlN favoured; the co-reactant by itself, from the clean face, goes on depositing its own metal", "125 to 275 °C": "the cycles deposit an excess of the co-reactant's metal; the co-reactant by itself, from the clean face, goes on depositing its own metal", "300 to 400 °C": "the cycles deposit an excess of the co-reactant's metal, with solid AlN favoured; the co-reactant by itself, from the clean face, goes on depositing its own metal", "425 to 650 °C": "the cycles deposit an excess of the co-reactant's metal; the co-reactant by itself, from the clean face, goes on depositing its own metal"}}, "one_simulated_cycle": {"about": "Cycle 100 of rev-vdW-DF2's simulation at 200 °C, on each nm². Only the largest amounts are given.", "doses": [{"dose": "Ti(N(CH3)2)4", "gases_given_off_less_taken_up": {"H2(g)": 0.77, "Ti(N(CH3)2)4(g)": -0.43}, "left_after_its_purge": {"Al*": 18, "H*": 5.9, "AlH*": 3.8, "Ti(CH3NCH2)(N(CH3)2)*": 2.2, "N*": 1.0, "AlH(N(CH3)2)*": 0.81}, "change_in_solids": {"Al(s)": 0.82}}, {"dose": "AlH3(N(CH3)3)", "gases_given_off_less_taken_up": {"H2(g)": 3500, "AlH3(N(CH3)3)(g)": -2900, "N(CH3)3(g)": 2900, "AlH3(g)": 610, "AlH2(N(CH3)2)(g)": 1.7, "HN(CH3)2(g)": 0.02, "CH4(g)": 0.0052}, "left_after_its_purge": {"Al*": 18, "H*": 6.1, "AlH*": 5.5, "Ti(CH3NCH2)(N(CH3)2)*": 1.7, "N*": 1.0}, "change_in_solids": {"Al(s)": 2300, "Al3Ti(s)": 0.43}}]}, "simulated_window_up_to_400_°C": {"rev-vdW-DF2": "none", "r²SCAN+rVV10": "none", "optB88-vdW": "none", "RPBE": "none", "agreement": "No functional has one.", "rev-vdW-DF2, if every adsorbate crowds every other": "none"}}